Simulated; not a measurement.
{"formula": "Sr3Cu2Zn4", "space_group": "C2/m", "property": "optical response and colour of a metal", "method": {"name": "r²SCAN", "program": "dft", "known_error": "In our tests on 21 metals, its reflectance near 633 nm missed the measured one by 4 percentage points in the median, but by 19 to 28 in copper, TiN and AuAl₂, and in an earlier test by 38 in VN."}, "notes": ["The spectrum is that of independent particles, without local fields or spin–orbit coupling. The free electrons' damping isn't calculated, but taken as 0.1 eV. The transitions between bands are smeared by 0.1 eV, and their lifetimes, which would smooth peaks and dips, are left out.", "A reflectance is a flat surface's at normal incidence, and the colour is that of its mirror reflection in daylight. They and ε are means over polarisations. The film is free-standing and has that mean ε, and the sunlight is AM1.5G. The sphere is far smaller than the wavelength, and a value for a range is a mean over photon energy.", "r²SCAN puts the filled d bands of Cu too high, so any transitions from them begin too low, in a true metal by some tenths of an eV.", "The lowest plasmon is taken as the first energy at which ε₁ rises through zero with an ε₂ under 2, or under 5 if that zero is sharp. The strongest peak of energy loss can lie far higher. Over 8 eV ε₁ often grazes zero, so the plasmon can be many eV wide, and another zero could have counted. Its energy hasn't been tested against measurement."], "caution": "The crystal's structure or ground state is in some doubt; see the notes after the results.", "structure": {"cell": {"a": 11.407, "b": 4.233, "c": 9.491, "beta": 111.46}, "sites": [["Sr", "2a", 0, 0, 0], ["Sr", "4i", 0.3929, 0, 0.3098], ["Cu", "4i", 0.3273, 0, 0.703], ["Zn", "4i", 0.1623, 0, 0.4347], ["Zn", "4i", 0.272, 0, 0.9364]], "relaxed_in": "r²SCAN", "starting_structure": "a calculated one from the Alexandria database"}, "values": {"unscreened_plasma_energy_of_free_electrons_eV": 3.87, "least_unscreened_plasma_energy_over_polarisations_eV": 2.68, "polarisation_of_plasmon_and_onset": "in the direction in which the crystal conducts best", "lowest_plasmon_eV": 10.34, "interband_onset_eV": null, "reflectance_percent": {"450 nm": 59, "550 nm": 66, "633 nm": 67, "650 nm": 68}, "permittivity_at_633_nm": {"ε1": -10, "ε2": 11}, "interband_ε2": {"0.5 eV": 98, "0.75 eV": 59, "1 eV": 32, "1.25 eV": 23, "1.5 eV": 16, "2 eV": 10, "3 eV": 5.6, "5 eV": 2.9}, "plasmonic_quality_−ε1/ε2_at_633_nm": 0.95, "colour_CIELAB": {"L*": 85, "a*": -2, "b*": 5, "C*": 5}, "sunlight_absorbed_by_an_opaque_piece_percent": 31, "daylight_through_a_10_nm_film_percent": 38, "width_of_hyperbolic_range_eV": 0.0, "absorption_of_a_small_sphere_in_water_um2_per_um3": {"400 to 700 nm": 29, "700 to 1350 nm": 5.1}, "mean_interband_ε2_from_800_to_2500_nm": 41}, "ground_state": {"method": "r²SCAN", "program": "dft", "energy_above_hull_meV_per_atom": 44, "magnetic_order": "none"}, "notes_on_the_results": {"notes": ["The free electrons' plasma energy is 3.87 eV (5.0 along b, 3.6 nearly perpendicular to the ab plane and 2.7 at 8° from a). The plasmon is given for light polarised in the direction in which the crystal conducts best. With the transitions between bands, the lowest plasmon lies at 10.34 eV, where that polarisation's ε₁ rises through zero and ε₂, with the free electrons' part, is 0.67.", "For light polarised in the direction in which the crystal conducts best, the ε₂ of the transitions between bands is already over 1 at 0.3 eV, the lowest energy that is looked at, so no onset is given. A clear window, in which it stays under 1 just above the plasmon, is looked for only where the plasmon lies under 5 eV.", "At 633 nm, by axis, ε is −14 + 9.5i along b, −13 + 10i along c and −3.4 + 12i perpendicular to the bc plane. Depending on the polarisation, the reflectance runs from 52 to 76%, a contrast of 24 points.", "The absorption of a small sphere of it in water has no strong, clear peak between 0.5 and 5 eV, but rises to 128 μm² per μm³ by 5 eV. The sphere's plasmon needs ε₁ near −3.5 and a small ε₂.", "From 7.20 eV to 7.26 eV, ε₁ is negative for one polarisation and positive for another. But to count as hyperbolic it has to be larger in size than ε₂ in both, and no such range is 0.05 eV wide. Within that stretch it comes nearest at 7.24 eV, where ε is −0.22 + 2.3i along b and 0.01 + 2.1i nearly perpendicular to the ab plane.", "The remaining notes are on the crystal's structure and ground state.", "The crystal's relaxation moved far from the starting structure.", "Another structure of this formula, one from Alexandria in space group P-6m2, lies 15 meV per atom below the crystal."]}, "run_times": {"this_property": ["r²SCAN single point with independent-particle optics (9 atoms, 288 k-points, 144-point k-mesh for the optics, 134 bands, k·p interpolation between the k-points): 2.6 min on 4 vCPUs (Intel Xeon)."]}}